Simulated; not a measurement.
{"material": "amorphous Fe₇₃B₁₆Ta₁₁", "nominal_atomic_percent": {"B": 16.0, "Fe": 73.0, "Ta": 11.0}, "how_its_cells_were_made": "The learned potential PET-OMat-S 1.0 cooled 4 melts of about 100 atoms (starting temperature 3400 to 3900 K) at 93 to 110 K/ps, with its pressure corrected to DFT's, to 45% of their starting temperature, and then to 300 K in a few ps. VASP, in r²SCAN at one k-point, with collinear spin from a ferromagnetic start, then relaxed each glass's atoms and volume at 0 K. So fast a quench leaves more disorder than a real glass has, and the composition may really crystallise or unmix.", "cell": "Number 2 of 4. One cell's values scatter about the glass's.", "atoms_in_the_cell": {"B": 17, "Fe": 75, "Ta": 11}, "structure": {"method": "A learned potential's quench, relaxed in r²SCAN by VASP.", "cubic_cell_side_angstrom": 10.536, "positions_angstrom": {"B": [[8.19, 7.49, 7.83], [8.28, 2.0, 4.13], [6.28, 3.92, 7.1], [7.42, 6.79, 5.69], [1.98, 0.64, 7.05], [2.65, 2.27, 6.45], [10.31, 5.83, 9.77], [4.8, 2.12, 2.64], [4.3, 8.05, 5.68], [2.92, 3.45, 1.09], [0.11, 4.77, 4.21], [1.61, 0.43, 0.07], [2.89, 7.32, 1.81], [3.08, 5.9, 9.27], [7.01, 7.44, 1.9], [4.63, 9.36, 6.9], [5.34, 3.98, 5.48]], "Fe": [[0.09, 10.48, 6.21], [6.54, 10.5, 6.06], [0.66, 10.08, 8.45], [8.71, 1.29, 6.11], [8.53, 8.53, 5.62], [6.94, 1.63, 8.01], [3.44, 1.4, 0.71], [2.76, 6.65, 6.41], [8.48, 10.34, 4.15], [7.34, 4.78, 5.56], [5.35, 5.84, 9.95], [2.63, 2.19, 2.84], [4.35, 0.01, 2.61], [9.28, 3.53, 5.28], [1.07, 5.94, 8.32], [5.86, 10.02, 8.44], [3.59, 5.52, 0.97], [6.71, 5.99, 7.68], [2.38, 4.17, 7.7], [9.2, 5.74, 7.3], [6.71, 2.41, 5.7], [1.4, 6.78, 0.24], [8.75, 8.07, 3.24], [6.14, 1.37, 1.28], [2.19, 0.68, 4.86], [10.43, 1.38, 3.93], [10.34, 3.8, 8.91], [5.28, 3.6, 0.98], [6.36, 0.85, 3.7], [8.31, 3.55, 7.59], [2.03, 7.94, 8.68], [9.91, 4.72, 0.78], [0.71, 4.98, 6.2], [9.88, 0.52, 0.01], [9.88, 7.72, 9.01], [0.4, 9.24, 4.28], [0.66, 9.07, 0.07], [1.26, 6.71, 4.47], [2.81, 9.32, 1.04], [1.51, 0.12, 2.39], [7.56, 5.3, 1.18], [2.5, 9.17, 6.4], [4.92, 8.07, 1.82], [5.56, 5.88, 2.33], [9.34, 3.68, 2.84], [9.99, 6.08, 2.7], [8.46, 1.37, 2.11], [5.08, 1.63, 9.49], [9.78, 9.91, 2.11], [9.52, 1.54, 8.49], [3.27, 4.44, 5.42], [3.83, 3.81, 9.67], [8.25, 5.54, 9.47], [3.87, 7.68, 10.3], [4.44, 7.57, 7.97], [4.32, 2.13, 4.77], [1.4, 3.17, 4.6], [6.44, 8.22, 6.85], [4.51, 2.92, 7.28], [7.5, 6.07, 3.6], [4.52, 5.2, 7.67], [4.47, 10.07, 4.94], [4.05, 4.1, 3.12], [6.27, 3.86, 9.16], [7.14, 9.61, 1.85], [0.92, 8.0, 2.32], [5.19, 9.91, 0.25], [5.3, 6.17, 5.52], [1.61, 4.46, 10.27], [9.41, 6.2, 5.02], [4.09, 0.78, 6.99], [7.5, 0.21, 10.17], [3.61, 6.49, 3.7], [2.89, 8.77, 3.66], [0.48, 2.32, 6.7]], "Ta": [[8.53, 9.75, 7.96], [8.11, 2.86, 0.02], [1.65, 4.94, 2.48], [1.92, 2.03, 8.97], [6.76, 7.92, 9.85], [0.6, 2.38, 1.2], [6.64, 3.53, 3.26], [9.17, 7.54, 0.81], [0.24, 7.83, 6.7], [6.14, 8.35, 4.04], [3.27, 10.06, 9.01]]}}, "density": {"method": "The volume that VASP's r²SCAN gave after the learned potential's quench.", "known_error": "Against 31 measured amorphous metals it was 3% high on average, and its root-mean-square error in a change was 9%.", "g_per_cm3": 9.03}}